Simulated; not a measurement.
{"formula": "Sc3SiN2", "space_group": "P6_3/mmc", "property": "Bader charges", "method": {"name": "r²SCAN, with Bader's analysis of the density", "program": "our DFT code", "known_error": "In our tests on over 100 crystals, our DFT code's and VASP's mean charges of an element differed by 0.01 e in the median, and by about 0.3 e at most, in perchlorates, where our DFT code's match a calculation with all the electrons."}, "notes": ["Sites are numbered by element in the order of the structure's list, and are given only where an element's atoms differ by 0.05 e or more.", "A Bader charge is not an oxidation state: in a salt it's usually smaller, and in an alloy it also counts how the atoms share the space.", "Our own script averages the atoms' charges, and gives any maximum of the density on a bond between two like atoms of a non-metal or metalloid to those atoms.", "Electrons between the atoms, as in an electride, count as an atom's unless the density has a maximum there."], "values": {"mean_charges_e": {"Sc": 1.72, "Si": -1.28, "N": -1.93}, "charges_of_unlike_sites_e": {"Sc1": 1.8, "Sc2": 1.67}, "mean_basin_volumes_Å3": {"Sc": 9.6, "Si": 25.4, "N": 14.3}}, "structure": {"cell": {"a": 3.205, "c": 18.605}, "sites": [["Sc", "2a", 0, 0, 0], ["Sc", "4f", "1/3", "2/3", 0.1347], ["Si", "2b", 0, 0, 0.25], ["N", "4f", "1/3", "2/3", 0.5714]], "relaxed_in": "r²SCAN", "starting_structure": "a calculated one from the Open Quantum Materials Database"}, "ground_state": {"method": "r²SCAN", "program": "our DFT code", "energy_above_hull_meV_per_atom": 98, "magnetic_order": "none"}, "run_times": {"this_property": ["Our DFT code, r²SCAN single point with Bader charges (12 atoms, 675 k-points): 15 s on 4 vCPUs (AMD EPYC)."]}}